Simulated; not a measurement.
{"formula": "FeRu3Ga2", "space_group": "P4/mmm", "property": "altermagnetism and spin splitting", "method": {"name": "r²SCAN", "program": "dft", "known_error": "Its classing of a given order agreed with a second analysis for all 137 antiferromagnets in our tests, so it is as sure as the calculated order and structure."}, "notes": ["In the calculated order, spins are opposed in half of the Fe–Fe pairs at 2.98 Å and in half at 4.22 Å. The real crystal's pattern can be another.", "The remaining notes are on the crystal's structure and ground state.", "r²SCAN puts the magnetic metals Cr, Fe and Co too low in energy beside many of their compounds, so one that has been made can seem unstable, most of all where that element is among its competing phases.", "r²SCAN can give a metal moments that are too large, or that the real one lacks, and can choose the wrong order."], "values": {"is_altermagnet": false, "largest_spin_moment_within_a_sphere_μB": 3.08}, "structure": {"cell": {"a": 2.985, "c": 8.945}, "sites": [["Fe", "1a", 0, 0, 0], ["Ru", "1d", 0.5, 0.5, 0.5], ["Ru", "2h", 0.5, 0.5, 0.163], ["Ga", "2g", 0, 0, 0.3333]], "relaxed_in": "r²SCAN", "starting_structure": "a calculated one from the Alexandria database"}, "ground_state": {"method": "r²SCAN", "program": "dft", "energy_above_hull_meV_per_atom": 34, "magnetic_order": "antiferromagnetic"}, "notes_on_the_results": {"notes": ["It isn't an altermagnet, since a translation takes one spin's atoms to the other's, which makes the two spins' bands the same at every k-point. None of the orders that were searched is one."]}}